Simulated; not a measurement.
{"formula": "YAg7Ga5", "space_group": "Imm2", "property": "plasma frequency and Fermi velocity", "method": {"name": "r²SCAN", "program": "The DFT code and BoltzTraP2 26.3.1", "known_error": "In our tests on 28 metals, its plasma frequencies missed the measured ones by 13% in the median and were mostly too high, most of all in the magnets Fe and FeSn, at 1.7 and 2.6 times the measured."}, "notes": ["BoltzTraP2 interpolated the bands from 1220 irreducible k-points. The sums over the Fermi surface are at 300 K, without spin–orbit coupling. The plasma frequency is Drude's, unscreened. All electrons are taken to have one mean free path λ, which isn't calculated. Correlations that make electrons heavier are left out."], "values": {"plasma_frequency_eV": 4.35, "rms_fermi_velocity_1e5_m_per_s": 6.69, "resistivity_times_mean_free_path_1e-16_ohm_m2": 18.8, "lowest_plasma_frequency_eV": 4.19, "highest_plasma_frequency_eV": 4.67, "resistivity_times_mean_free_path_along_best_axis_1e-16_ohm_m2": 17.3, "resistivity_times_mean_free_path_along_worst_axis_1e-16_ohm_m2": 20.2}, "structure": {"cell": {"a": 5.275, "b": 9.381, "c": 9.213}, "sites": [["Y", "2a", 0, 0, 0], ["Ag", "2a", 0, 0, 0.3394], ["Ag", "2a", 0, 0, 0.6464], ["Ag", "2b", 0, 0.5, 0.2805], ["Ag", "4d", 0, 0.289, 0.5016], ["Ag", "4d", 0, 0.349, 0.9949], ["Ga", "2b", 0, 0.5, 0.7126], ["Ga", "8e", 0.2492, 0.2542, 0.2501]], "relaxed_in": "r²SCAN", "starting_structure": "a calculated one from the Alexandria database"}, "ground_state": {"method": "r²SCAN", "program": "dft", "energy_above_hull_meV_per_atom": 66, "magnetic_order": "none"}, "notes_on_the_results": {"notes": ["The plasma frequency is 4.67 eV along a, 4.19 along b and 4.19 along c, with a root mean square of 4.35. On their own k-mesh, these sums have 0.28 states per eV and atom at the Fermi level.", "The resistivity times λ is 17.3 × 10⁻¹⁶ Ω m² along a, 19.1 along c and 20.2 along b, with a harmonic mean of 18.8."]}, "run_times": {"this_property": ["r²SCAN single point with band energies, 8 runs (13 atoms, 180 k-points): from 22 s (bands at 59 k-points) to 1.8 min (bands at 320 k-points) on 16 vCPUs (Intel Xeon), summing to 9.1 min.", "BoltzTraP2, band interpolation and Boltzmann transport, 4 runs (13 atoms, 6 bands): from 7 s (59 irreducible k-points) to 14 s (1,220 irreducible k-points) on 4 vCPUs (AMD EPYC), summing to 36 s.", "Together these used 2.5 vCPU-hours."]}}